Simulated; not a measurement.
{"formula": "Be2CoF6", "space_group": "C2/c", "property": "electric field gradients and quadrupole couplings", "method": {"name": "r²SCAN+U (U = 2.3 eV on Co)", "program": "dft", "known_error": "In our tests on 74 crystals, none a known magnet or with a U, 83 quadrupole couplings lay typically 10% from the measured ones, but small ones can be far off, and in four salts with nearly degenerate d orbitals Fe's Mössbauer splittings were mostly 1.6 to 3 times too large."}, "notes": ["The gradients are for atoms at rest. Vzz is the tensor's principal value of largest size. A coupling is the size of eQVzz/h, for the isotope's tabulated quadrupole moment Q (Stone, IAEA, INDC(NDS)-0833, 2021). A site's number counts its element's sites in the structure's order.", "The gradients are those of the magnetic state, whose order, uneven filling of the orbitals or slight distortion can give a site a gradient or an asymmetry that the structure's symmetry forbids. Where it makes a site's atoms differ, the largest is given. An NQR line leaves out the hyperfine field of that order, which would split it.", "The remaining notes are on the crystal's structure and ground state.", "In our tests on five chlorides and bromides, the gap in r²SCAN with a U was up to 1.5 eV too narrow. We have tested no fluoride, whose gap may be several eV too narrow.", "r²SCAN+U can choose the wrong magnetic order, or give one to a crystal that really has none."], "caution": "The crystal's structure or ground state is in some doubt; see the notes after the results.", "values": {"sites": {"Be": {"Vzz_1e21_V_per_m2": 0.2, "asymmetry": 0.75, "isotope": "9Be", "quadrupole_coupling_size_MHz": 0.262, "highest_NQR_line_MHz": 0.143}, "Co": {"Vzz_1e21_V_per_m2": -8.71, "asymmetry": 0.59, "Vzz_axis": "at 38° to its shortest bond (to F)", "isotope": "59Co", "quadrupole_coupling_size_MHz": 88.5, "highest_NQR_line_MHz": 18.3}, "F1": {"Vzz_1e21_V_per_m2": -7.31, "asymmetry": 0.67}, "F2": {"Vzz_1e21_V_per_m2": 10.3, "asymmetry": 0.2}, "F3": {"Vzz_1e21_V_per_m2": 9.65, "asymmetry": 0.2}}}, "structure": {"cell": {"a": 9.554, "b": 8.722, "c": 5.154, "beta": 109.78}, "sites": [["Be", "8f", 0.1966, 0.0809, 0.2337], ["Co", "4e", 0, 0.3884, 0.25], ["F", "8f", 0.1267, 0.4336, 0.6509], ["F", "8f", 0.1422, 0.0098, 0.4596], ["F", "8f", 0.1476, 0.2475, 0.189]], "relaxed_in": "r²SCAN+U (U = 2.3 eV on Co)", "starting_structure": "a calculated one from the Alexandria database"}, "ground_state": {"method": "r²SCAN+U", "program": "dft", "energy_above_hull_meV_per_atom": 26, "magnetic_order": "antiferromagnetic", "kind_of_order_is_decided_in_this_method": false}, "notes_on_the_results": {"notes": ["By Löwdin's projections, Co's d orbitals hold 7.17 electrons, and dxy + dx²−y² − (dxz + dyz)/2 − dz² is −0.28, with z along the axis of Vzz. These counts move charge from anions to cations, so they compare only between sites with like neighbours, and to about 0.03 electron. A positive imbalance makes Vzz more positive, but uneven p orbitals, which aren't counted, often outweigh it.", "The remaining notes are on the crystal's structure and ground state.", "The magnetic order is undecided, since the lowest states are too close to rank with confidence.", "The gap depends on the order: in r²SCAN+U and on the same k-points, another state, with a net moment of 3.0 μB per formula unit, has a gap that is 0.06 eV narrower.", "The electrons with a U may settle in several states, and this is the lowest that a search found in this cell."]}, "run_times": {"this_property": ["r²SCAN+U single point with electric field gradients (18 atoms, 196 k-points, spin-polarised): 18 s on 16 vCPUs (AMD EPYC).", "r²SCAN+U single point (18 atoms, 196 k-points, spin-polarised): 40 s on 16 vCPUs (Intel Xeon).", "Together these used 15 vCPU-minutes."]}}